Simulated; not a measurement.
{"formula": "LiHCO3", "space_group": "P-1", "property": "refractive index and optical absorption", "method": {"name": "r²SCAN+rVV10 by independent particles, moved to HSE06's gap, without excitons, local fields, phonons or spin–orbit coupling", "program": "dft", "known_error": "In our tests on 54 crystals with direct gaps over 1.2 eV, it missed the refractive index measured below the gap by 3% on average, while Abbe numbers were about a quarter too high, and absorption near the edge was often only half the measured."}, "notes": ["Local fields would lower the index and the absorption most for light polarised perpendicular to its layers. In our tests on four layered semiconductors, that index less the one within the layers was 0.2 to 0.6 too high, so a large birefringence may be half the real one, and a small one many times too small or of the wrong sign.", "The onsets share the error of HSE06's gap. In our tests on 19 crystals other than halides to which it gave over 6 eV, HSE06 missed the measured gap, mostly an edge of absorption, by 0.65 eV on average, and was usually too narrow.", "Coordinates of k are in the reciprocal axes of the conventional cell.", "The remaining notes are on the crystal's structure and ground state.", "The gap in r²SCAN+rVV10 is typically 20 to 30% too narrow, by our tests."], "values": {"refractive_index_at_long_wavelengths": 1.52, "electronic_permittivity": 2.33, "refractive_index_at_589_nm": 1.54, "refractive_index_at_589_nm_by_polarisation": {"at 21° from a": 1.4, "at 25° from b": 1.55, "at 46° from c": 1.65}, "birefringence_at_long_wavelengths": 0.24, "birefringence_at_589_nm": 0.249, "abbe_number": 74, "onset_of_direct_absorption_at_1_per_μm_eV": 7.69, "onset_above_band_gap_eV": 0.29, "onset_of_direct_absorption_at_10_per_μm_eV": 8.8, "direct_absorption_at_589_nm_per_μm": 0, "efficiency_of_an_ideal_solar_cell_0.5_μm_thick_by_direct_absorption_percent": 0.0}, "structure": {"cell": {"a": 3.222, "b": 5.346, "c": 7.296, "alpha": 111.29, "beta": 102.99, "gamma": 81.61}, "sites": [["Li", "2i", 0.1818, 0.1871, 0.3638], ["H", "2i", 0.0901, 0.7107, 0.0356], ["C", "2i", 0.1608, 0.6424, 0.2872], ["O", "2i", 0.1822, 0.8038, 0.1859], ["O", "2i", 0.0487, 0.4061, 0.1919], ["O", "2i", 0.2544, 0.7431, 0.4746]], "relaxed_in": "r²SCAN+rVV10", "starting_structure": "a guess, made by putting other elements into another crystal's structure, and relaxing or resizing it with learned potentials"}, "ground_state": {"method": "r²SCAN+rVV10", "program": "dft", "energy_above_hull_meV_per_atom": 0, "magnetic_order": "none"}, "notes_on_the_results": {"notes": ["Every transition is moved up by 1.39 eV, which makes the least direct gap 7.60 eV, as in HSE06. The band gap in HSE06 is 7.40 eV, and without phonons nothing is absorbed between the two.", "The transition across r²SCAN+rVV10's least direct gap, at a point near k = (0.43, 0.06, 0.22), is weak: its Kane energy 2|p|²/m is 0.04 eV, as a mean over polarisations. The first transition at that point whose mean Kane energy is 1 eV or more lies 1.72 eV higher.", "Some polarisation reaches 1 per μm at 7.64 eV, and at 8.78 eV all of them do, a spread of 1.14 eV. The first polarisation lies at 41° from c and the last at 16° from a, 76° apart.", "Up to 15 eV, the mean ε₂, smoothed by 0.1 eV, has a peak of 4.7 at 9.8 eV."]}, "run_times": {"this_property": ["HSE06 single point with band energies (12 atoms, 64 k-points, bands at 3 k-points): 11 s on 16 vCPUs (Intel Xeon).", "r²SCAN+rVV10 single point with independent-particle optics (12 atoms, 160 k-points, 80-point k-mesh for the optics, 57 bands, k·p interpolation between the k-points): 15 s on 16 vCPUs (Intel Xeon).", "r²SCAN+rVV10 single point with independent-particle optics (12 atoms, 160 k-points, 1 k-point for the optics, 22 empty bands): 10 s on 16 vCPUs (Intel Xeon).", "Together these used 9.6 vCPU-minutes."]}}